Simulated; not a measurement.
{"formula": "Rb2CuAsO4", "space_group": "P2_1/m", "property": "relaxed structure and formation energy", "method": {"name": "r²SCAN", "program": "dft", "known_error": "On oxides and halides in our tests, it missed measured formation enthalpies by 0.07 eV per atom and volumes by 1% on average. Its competing phases and elements may have used any of our builds. Put on one zero, their energies agreed within 0.13 meV per atom in nine of ten, but about one magnetic run in fifty ended in another state."}, "notes": ["A learned potential took the relaxation's first steps, and DFT finished it. No distortion of lower symmetry was looked for, except any that an order of spins or orbitals brings, so the crystal may be unstable against one.", "The hull is built from a list of measured and predicted phases of these elements, in the same method. Most of those were relaxed by a learned potential and then loosely by DFT, which in a few left the potential's cell as it was.", "In our tests the cohesive energies of 22 transition metals missed by 0.4 eV per atom on average, and a compound carries its elements' errors in proportion.", "A label such as Rb1 counts that element's sites, in the structure's order.", "The formation energy is relative to bcc Rb, fcc Cu, black As (not its usual form) and O₂ molecules.", "Our list of phases has no other structure of this formula, so none was compared.", "r²SCAN binds monovalent Cu in oxides too weakly against divalent Cu and the metal, by about 0.1 eV for each Cu atom in our test against measurement. So it makes Cu₂O unstable against CuO and Cu, though the real one is stable.", "r²SCAN puts Cu's and Ag's filled d levels too high, so such a compound's gap is typically 0.8 to 1.5 eV too narrow, and can close."], "structure": {"cell": {"a": 6.267, "b": 6.025, "c": 8.076, "beta": 98.37}, "sites": [["Rb", "2e", 0.191, 0.25, 0.526], ["Rb", "2e", 0.5392, 0.25, 0.1687], ["Cu", "2a", 0, 0, 0], ["As", "2e", 0.7365, 0.25, 0.7209], ["O", "2e", 0.5142, 0.25, 0.8137], ["O", "2e", 0.6897, 0.25, 0.5116], ["O", "4f", 0.1097, 0.5172, 0.221]], "relaxed_in": "r²SCAN", "before_relaxation": {"source": "a guess, made by putting other elements into another crystal's structure, and relaxing or resizing it with learned potentials", "space_group": "P2_1/m", "cell": {"a": 6.252, "b": 6.036, "c": 8.132, "beta": 99.86}, "sites": [["Rb", "2e", 0.1888, 0.25, 0.5252], ["Rb", "2e", 0.5358, 0.25, 0.1665], ["Cu", "2a", 0, 0, 0], ["As", "2e", 0.7375, 0.25, 0.7188], ["O", "2e", 0.5187, 0.25, 0.8125], ["O", "2e", 0.6858, 0.25, 0.5097], ["O", "4f", 0.1073, 0.517, 0.2224]]}}, "values": {"formation_energy_eV_per_atom": -1.565, "energy_above_hull_meV_per_atom": 1, "cohesive_energy_eV_per_atom": 4.02, "band_gap_eV": 2.36, "gap_is_direct": true, "least_direct_gap_eV": 2.36, "density_g_per_cm3": 4.11, "volume_Å3_per_atom": 18.86, "magnetic_order": "none", "dimensions_of_bonding": 3, "is_polar": false, "nearest_neighbours_Å": {"As–O": 1.67, "Cu–O": 1.82, "Rb–O": 2.79}, "neighbours": {"Rb1": "9 O at 2.85 to 3.29 Å", "Rb2": "6 O at 2.79 to 3.22 Å", "Cu": "2 O at 1.82 Å (180° apart)", "As": "4 O (2 at 1.67 and 2 at 1.73 Å) [AsO₄ tetrahedron, angles 106 to 115°]", "O1": "1 As at 1.67 Å and 4 Rb (2 at 2.85 and 2 at 3.04 Å)", "O2": "1 As at 1.67 Å and 5 Rb (1 at 2.79, 3 at 3.13 and 1 at 3.14 Å)", "O3": "1 As at 1.73 Å, 1 Cu at 1.82 Å (As–O–Cu 115°) and 3 Rb (1 at 2.92, 1 at 3.22 and 1 at 3.29 Å)"}, "shortest_distances_of_other_pairs_Å": {"Cu–Cu": 3.01, "Rb–As": 3.45, "Rb–Cu": 3.69, "Rb–Rb": 3.83}, "lowest_mixture_of_other_formulas": [{"formula": "Rb4As2O7", "space_group": "P1", "share_of_atoms": 0.812, "formation_energy_eV_per_atom": -1.809, "structure_is_by_analogy": true}, {"formula": "CuO", "space_group": "C2/c", "share_of_atoms": 0.125, "formation_energy_eV_per_atom": -0.771, "structure_is_from": "the Materials Project"}, {"formula": "Cu", "share_of_atoms": 0.062}], "energy_above_that_mixture_meV_per_atom": 1}, "notes_on_the_results": {"notes": ["The relaxed crystal is itself among the listed phases, one built by analogy with a form of Tl₂CuAsO₄.", "No moments survive from a start with parallel spins.", "The band gap is direct, at Γ."]}, "run_times": {"relaxation_and_ground_state": ["The learned potential PET-MAD, first guess at the structure, which DFT may not use (16 atoms): 10 s on 4 vCPUs (Intel Xeon).", "r²SCAN single point (16 atoms, 36 k-points, spin-polarised): 22 s on 4 vCPUs (Intel Xeon).", "r²SCAN single point (16 atoms, 120 k-points): 11 s on 16 vCPUs (Intel Xeon).", "r²SCAN relaxation (16 atoms, 36 k-points, 5 steps): 8 s on 16 vCPUs (Intel Xeon).", "r²SCAN single point with band energies (16 atoms, 36 k-points, bands at 88 k-points): 15 s on 16 vCPUs (Intel Xeon).", "r²SCAN single point with band energies (16 atoms, 36 k-points, bands at 5 k-points): 13 s on 4 vCPUs (Intel Xeon).", "Together these used 12 vCPU-minutes."]}}